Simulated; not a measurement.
{"material": "amorphous As₂₉Ge₁₈Se₃₅S₁₈", "family": "selector and phase-change alloys", "design": {"base": "Se", "second": "As", "second_percent": 29, "third": "Ge", "third_percent": 18, "fourth": "S", "fourth_percent": 18}, "nominal_atomic_percent": {"As": 29.0, "Ge": 18.0, "S": 18.0, "Se": 35.0}, "method": "One cell of this glass, which learned potentials quenched from the melt and DFT then relaxed. One cell's values scatter about the glass's. The melts were cooled under a load, which was chosen to bring six trial glasses near their measured densities. So fast a quench leaves more disorder than a real glass has, and the composition may really crystallise or unmix. VASP then calculated the cells in r²SCAN+rVV10 at one k-point, without spin. A cell counts as relaxed if no force is over 0.15 eV/Å. A learned potential proposes how the ions follow a strain or a field, and directions in which it slides are pinned. That can leave one cell's modulus a fifth too high. The moduli are Voigt's averages, an upper bound. Neighbours are counted within 0.4 Å of the sum of their covalent radii but not across four-membered rings, and their means are over the atoms. The mean bond length averages each kind of bond's median. The formation energy is from the elements' crystals and molecules, whose runs had their own cutoff and k-meshes, with no correction. The electrons' responses are plain r²SCAN's. The spectrum is of independent electrons on a finer mesh, with the empty bands raised by HSE06's shift. Tauc's line is fitted where α is 100,000 to 400,000 per cm. The index is at 1550 nm, from that spectrum alone. The index leaves out the defects' absorption, below the Tauc gap or under 0.25 eV in r²SCAN. A nearly gapless cell's index can be a fifth from the others'.", "check_against_measurements": {"summary": "Against measurements on chalcogenide films and glasses, this method's mean error, and its root-mean-square error in a change, were: density 3% low and 4% (32 cases, and 1 with no value); Young's modulus 14% low and 20% (32 cases); index 7% high and 11% (18 cases); dielectric constant κ 4% high and 24% (8 cases, and 2 with no value); Tauc gap 22% low and 29% (27 cases). Over amorphous materials of all sorts, they were 1% high and 2% for 50 bond lengths, and 1% high and 13% for 53 coordination numbers. Between like materials the Tauc gap did no better than predicting no change. There were too few cases to judge dielectric constant κ. No formation energy or thermal conductivity was compared.", "properties": {"density": {"bar": "met", "least_change_taken_as_resolved": "10%"}, "Young's modulus": {"bar": "missed, with an error in a change of 20%, against a bar of 13% and 44% for predicting no change", "least_change_taken_as_resolved": "22%"}, "refractive index": {"bar": "missed, with an error in a change of 11%, against a bar of 3.5% and 22% for predicting no change", "least_change_taken_as_resolved": "13%"}, "mean bond length": {"bar": "missed, with an error in a change of 2.7% among films, against a bar of 2% and 22% for predicting no change", "least_change_taken_as_resolved": "4%"}, "mean coordination number": {"bar": "missed, with an error in a change of 13% (15% among films), against a bar of 10% and 69% for predicting no change", "least_change_taken_as_resolved": "17%"}}, "failed": {"Tauc gap, between like materials": "an error in a change of 29%, against a bar of 9% and 24% for predicting no change"}}, "atoms_in_the_cell": {"As": 30, "Ge": 18, "S": 18, "Se": 36}, "density_g_per_cm3": 3.943, "youngs_modulus_gpa": 17.141, "mean_coordination": 2.647, "mean_bond_length_angstrom": 2.38, "formation_energy_ev_per_atom": -0.106, "static_dielectric_constant": 9.935, "refractive_index": 2.652, "tauc_gap_ev": 1.544, "bulk_modulus_gpa": 13.748, "shear_modulus_gpa": 6.632, "electronic_dielectric_constant": 7.11, "hse06_gap_between_levels_at_gamma_ev": 0.942, "failures": [], "structure_from_the_learned_potential": {"cubic_cell_side_angstrom": 14.222, "positions_angstrom": {"As": [[6.815, 8.359, 8.119], [13.653, 13.554, 11.725], [5.989, 9.444, 12.308], [7.919, 13.716, 5.603], [9.3, 6.474, 1.121], [5.366, 11.514, 9.735], [3.659, 12.14, 13.93], [7.71, 9.663, 3.516], [11.483, 12.577, 11.073], [5.05, 1.005, 5.258], [7.738, 7.493, 10.238], [9.096, 6.366, 12.851], [6.167, 1.885, 7.333], [9.84, 5.949, 6.809], [12.663, 13.58, 14.02], [2.938, 2.768, 9.663], [1.732, 5.8, 0.186], [9.738, 11.307, 13.901], [3.568, 7.736, 2.853], [11.59, 9.577, 10.536], [13.641, 1.161, 2.321], [3.363, 12.983, 9.99], [4.658, 4.346, 10.567], [2.441, 2.951, 13.226], [5.27, 0.926, 13.275], [4.419, 0.88, 8.927], [4.242, 3.255, 4.621], [10.367, 13.576, 13.033], [8.666, 1.684, 4.633], [11.762, 0.126, 3.745]], "Ge": [[3.552, 10.772, 7.127], [6.547, 9.951, 1.319], [7.829, 7.404, 4.575], [13.302, 9.202, 3.967], [1.599, 8.644, 1.596], [0.207, 11.202, 12.075], [2.054, 8.589, 5.822], [12.597, 5.51, 9.903], [10.0, 9.595, 2.631], [5.9, 0.8, 10.864], [10.924, 4.732, 13.064], [6.301, 6.095, 7.375], [1.383, 2.305, 4.35], [8.197, 2.883, 12.4], [11.072, 12.398, 7.859], [13.562, 3.778, 7.348], [13.578, 0.377, 6.731], [0.592, 10.874, 1.317]], "S": [[2.186, 1.596, 11.484], [2.326, 3.499, 5.932], [7.315, 2.451, 10.383], [2.371, 6.817, 4.541], [13.175, 12.428, 7.132], [8.13, 4.812, 7.721], [10.72, 13.934, 9.434], [10.761, 10.271, 8.518], [10.582, 8.308, 0.913], [2.965, 10.491, 5.0], [10.36, 2.811, 12.047], [13.849, 11.274, 3.287], [13.313, 10.424, 13.884], [4.706, 3.093, 13.449], [1.827, 7.912, 13.727], [7.842, 0.432, 7.648], [7.438, 4.872, 13.057], [11.135, 9.159, 4.495]], "Se": [[5.364, 7.583, 10.875], [8.139, 9.668, 11.211], [4.329, 5.06, 8.256], [3.68, 5.676, 1.62], [3.203, 8.541, 7.893], [9.419, 5.664, 4.369], [13.975, 8.802, 6.214], [6.385, 8.015, 14.209], [3.149, 2.105, 2.776], [2.609, 10.76, 12.19], [0.979, 0.061, 5.005], [9.748, 12.226, 5.872], [11.71, 1.477, 5.736], [7.379, 11.81, 0.069], [13.988, 9.711, 10.259], [0.447, 5.522, 8.853], [6.556, 1.631, 3.435], [1.729, 12.949, 0.9], [8.749, 8.335, 6.665], [11.059, 7.328, 9.606], [12.682, 1.747, 0.205], [13.812, 7.565, 2.339], [2.419, 5.087, 12.089], [0.048, 1.622, 8.55], [10.52, 11.767, 1.898], [13.071, 5.214, 12.242], [5.741, 6.454, 5.081], [9.902, 1.169, 2.66], [10.908, 4.65, 1.211], [7.023, 12.921, 10.698], [7.533, 1.2, 13.942], [13.786, 3.343, 3.284], [11.394, 3.877, 8.717], [4.32, 10.829, 1.656], [2.001, 12.168, 8.29], [5.68, 11.745, 7.332]]}}, "structure_relaxed_by_dft": {"cubic_cell_side_angstrom": 14.322, "positions_angstrom": {"As": [[6.793, 8.366, 8.151], [13.826, 13.654, 11.852], [6.104, 9.495, 12.313], [7.98, 13.702, 5.61], [9.372, 6.501, 1.061], [5.405, 11.528, 9.76], [3.647, 12.214, 14.101], [7.754, 9.819, 3.503], [11.686, 12.613, 11.105], [4.95, 0.945, 5.435], [7.809, 7.472, 10.226], [9.253, 6.41, 12.88], [6.185, 1.803, 7.427], [9.812, 5.994, 6.792], [12.687, 13.675, 14.106], [3.012, 2.867, 9.671], [1.613, 5.789, 0.379], [9.772, 11.347, 13.951], [3.476, 7.873, 2.952], [11.789, 9.626, 10.576], [13.575, 1.036, 2.398], [3.482, 13.07, 10.08], [4.765, 4.368, 10.293], [2.687, 2.984, 13.354], [5.521, 0.948, 13.333], [4.482, 0.87, 9.1], [4.248, 3.26, 4.879], [10.46, 13.585, 13.01], [8.661, 1.641, 4.745], [11.659, 0.104, 3.842]], "Ge": [[3.482, 10.894, 7.179], [6.611, 10.063, 1.285], [7.837, 7.572, 4.554], [13.322, 9.356, 4.069], [1.507, 8.73, 1.64], [0.254, 11.292, 12.244], [1.958, 8.659, 5.93], [12.745, 5.554, 9.922], [10.046, 9.716, 2.633], [6.136, 0.776, 10.915], [11.138, 4.841, 13.136], [6.268, 6.13, 7.287], [1.345, 2.313, 4.385], [8.466, 2.843, 12.431], [11.18, 12.44, 7.903], [13.699, 3.754, 7.401], [13.639, 0.371, 6.783], [0.516, 10.96, 1.373]], "S": [[2.284, 1.755, 11.533], [2.222, 3.543, 5.988], [7.821, 2.148, 10.417], [2.287, 6.895, 4.634], [13.273, 12.507, 7.135], [8.096, 4.833, 7.638], [10.787, 13.936, 9.511], [10.961, 10.297, 8.549], [10.561, 8.418, 0.89], [2.826, 10.568, 5.067], [10.658, 2.871, 12.181], [13.867, 11.419, 3.338], [13.367, 10.529, 14.007], [4.955, 3.119, 13.377], [1.641, 7.887, 13.916], [7.898, 0.358, 7.642], [7.608, 4.885, 12.813], [11.138, 9.296, 4.533]], "Se": [[5.498, 7.512, 11.043], [8.232, 9.679, 11.167], [4.255, 5.197, 8.034], [3.716, 5.904, 1.661], [3.129, 8.672, 7.998], [9.425, 5.833, 4.308], [13.965, 8.913, 6.316], [6.503, 8.124, 14.277], [3.196, 2.279, 2.9], [2.592, 10.706, 12.498], [0.941, 0.061, 5.039], [9.701, 12.12, 6.045], [11.73, 1.458, 5.844], [7.42, 11.906, 14.321], [14.191, 9.825, 10.38], [0.498, 5.514, 8.875], [6.494, 1.511, 3.621], [1.717, 13.006, 0.978], [8.746, 8.393, 6.718], [11.252, 7.394, 9.606], [12.441, 1.684, 0.378], [13.814, 7.72, 2.458], [2.641, 5.211, 12.542], [14.294, 1.57, 8.646], [10.582, 11.876, 1.834], [13.257, 5.325, 12.257], [5.727, 6.675, 5.017], [9.92, 1.326, 2.724], [11.155, 4.837, 1.184], [7.1, 12.897, 10.705], [7.754, 1.272, 14.085], [13.803, 3.243, 3.292], [11.485, 3.972, 8.712], [4.389, 10.914, 1.718], [2.034, 12.376, 8.369], [5.659, 11.772, 7.342]]}}, "run_times": ["melt and quench on a learned NEP in LAMMPS, and an anneal on PET-MAD-S 1.6, 6 runs (98 to 102 atoms): 816 to 965 s each on 4 vCPUs (Intel Xeon).", "r²SCAN+rVV10 relaxation in VASP, 6 runs (98 to 102 atoms): 349 to 1,709 s each on 16 vCPUs (AMD EPYC, Intel Xeon).", "r²SCAN response to a field in VASP, 4 runs (98 to 102 atoms): 1,931 to 3,740 s each on 16 vCPUs (AMD EPYC).", "r²SCAN+rVV10 force constants in VASP, 4 runs (98 to 102 atoms): 530 to 995 s each on 16 vCPUs (AMD EPYC).", "r²SCAN+rVV10 elastic constants in VASP, 6 runs (98 to 102 atoms): 930 to 1,314 s each on 16 vCPUs (AMD EPYC, Intel Xeon).", "HSE06 levels in VASP, 4 runs (98 to 102 atoms): 181 to 246 s each on 16 vCPUs (AMD EPYC).", "r²SCAN optical spectrum in VASP, 4 runs (98 to 102 atoms): 525 to 876 s each on 16 vCPUs (AMD EPYC, Intel Xeon)."]}